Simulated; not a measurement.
{"formula": "Cr2IrB2", "space_group": "Pnnm", "property": "surface energy and work function", "of": {"face": "(1 0 0)", "termination": "Cr, with IrB2 at 0.48 Å beneath it as cut"}, "method": {"name": "r²SCAN on a slab", "program": "dft", "known_error": "In our r²SCAN tests on four faces of Fe and Ni, work functions were 0.25 to 1.0 eV too low, and Fe's mean surface energy matched measurement; other magnets' are untested."}, "notes": ["The slab was started in the crystal's magnetic order, and no other was tried at the face.", "The surface stress is rough: in our test on one face of a metal, it went from 0.8 to 1.9 N/m with the mesh and the thickness.", "The moments are sizes, for each element's outermost atoms, however deep those lie. Each is within a sphere whose radius is about 0.4 of its atom's shortest bond, so a change in that bond at the face changes the value by that alone.", "The cut breaks 34.3 Cr–B (2.25 to 2.43 Å), 20.6 Cr–Ir (2.65 to 2.68 Å), 13.7 Cr–Cr (2.70 to 2.87 Å) and 6.9 Ir–B (2.25 Å) bonds per nm², for the two new faces together.", "The slab is bare and stoichiometric. A learned potential (PET-OMat) chose its cut and starting positions, from which r²SCAN relaxed it. A reconstruction may have been missed, and no other thickness was tried.", "The values leave out spin–orbit coupling.", "The remaining notes are on the crystal's structure and ground state.", "r²SCAN puts the magnetic metals Cr, Fe and Co too low in energy beside many of their compounds, so one that has been made can seem unstable, most of all where that element is among its competing phases.", "r²SCAN can give a metal moments that are too large, or that the real one lacks, and can choose the wrong order."], "values": {"surface_energy_J_per_m2": 2.83, "work_function_eV": 4.82, "tensile_surface_stress_averaged_over_directions_N_per_m": 1.4, "outer_atoms_move_out_from_slab_middle_A": {"Cr": -0.06}, "moment_within_spheres_of_topmost_atoms_μB": {"Cr": 3.41}, "their_moment_within_spheres_in_the_crystal_μB": {"Cr": 2.4}}, "structure": {"cell": {"a": 6.987, "b": 9.013, "c": 3.237}, "sites": [["Cr", "4g", 0.0759, 0.1308, 0], ["Cr", "4g", 0.3104, 0.87, 0], ["Ir", "4g", 0.1257, 0.6096, 0], ["B", "4g", 0.3797, 0.2618, 0], ["B", "4g", 0.3824, 0.4586, 0]], "relaxed_in": "r²SCAN", "starting_structure": "a calculated one from the Materials Project", "slab": {"atoms": 40, "thickness_A": 14.0, "surface_cell": {"a": 3.24, "b": 9.01, "gamma": 90.0}}}, "ground_state": {"method": "r²SCAN", "program": "dft", "energy_above_hull_meV_per_atom": 20, "magnetic_order": "antiferromagnetic"}, "notes_on_the_results": {"notes": ["Another cut of this face gives 2.97 J/m².", "The remaining notes are on the crystal's structure and ground state.", "Another structure of this formula, one from the Materials Project in space group Cmcm, lies 18 meV per atom below the crystal."]}, "run_times": {"this_property": ["The learned potential PET-OMat, first guess at the structure, which DFT may not use (20 atoms): 11 s on 4 vCPUs (AMD EPYC).", "The learned potential PET-OMat, screening and relaxations of candidate slabs, 4 runs: from 65 s (at most 96 atoms, 1 face) to 3.1 min (at most 96 atoms, 9 faces) on 16 vCPUs (AMD EPYC), summing to 8.0 min.", "r²SCAN relaxation in a fixed cell, 4 runs (spin-polarised, cell with vacuum): from 2.0 min (40 atoms, 48 k-points, 6 steps) to 14 min (120 atoms, 16 k-points, 7 steps) on 16 vCPUs (AMD EPYC), summing to 21 min.", "r²SCAN single point, 7 runs (spin-polarised): from 74 s (20 atoms, 1,020 k-points) to 13 min (120 atoms, 30 k-points, cell with vacuum) on 16 vCPUs (AMD EPYC), summing to 26 min.", "Together these used 15 vCPU-hours.", "These runs were for 4 cuts of its faces together."]}}